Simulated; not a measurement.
{"formula": "Pb3Zn3WO6(PO4)2", "space_group": "P321", "property": "refractive index and optical absorption", "method": {"name": "r²SCAN by independent particles, moved to HSE06's gap, without excitons, local fields, phonons or spin–orbit coupling", "program": "dft", "known_error": "In our tests on 54 crystals with direct gaps over 1.2 eV, it missed the refractive index measured below the gap by 3% on average, while Abbe numbers were about a quarter too high, and absorption near the edge was often only half the measured."}, "notes": ["If p, d or f levels of Pb and W form a band edge, spin–orbit coupling mixes them, which can brighten a weak or forbidden transition, though not one that parity forbids, and can shrink the spread between polarisations.", "The onsets share the error of HSE06's gap. In our tests on 35 oxides of early transition metals to which it gave over 4 eV, HSE06's gap was always wider than the measured one, mostly an edge of absorption, by 1.0 eV on average.", "Coordinates of k are in the reciprocal axes of the conventional cell.", "The remaining notes are on the crystal's structure and ground state.", "In a wide-gap oxide of Ti, V, Nb, Ta, Mo or W, the gap in r²SCAN is typically 0 to 15% below the measured edge of absorption, by our tests.", "With spin–orbit coupling a gap in r²SCAN is usually too narrow, so it needn't be nearer the real one than the gap without."], "caution": "Some of these results are doubtful; see the notes after them.", "structure": {"cell": {"a": 8.413, "c": 5.159}, "sites": [["Pb", "3e", 0.4042, 0, 0], ["Zn", "3f", 0.7481, 0, 0.5], ["W", "1a", 0, 0, 0], ["P", "2d", "1/3", "2/3", 0.5523], ["O", "2d", "1/3", "2/3", 0.2574], ["O", "6g", 0.0901, 0.2145, 0.2143], ["O", "6g", 0.1963, 0.7207, 0.6683]], "relaxed_in": "r²SCAN", "starting_structure": "a measured one from the Crystallography Open Database"}, "values": {"refractive_index_at_long_wavelengths": 2.0, "electronic_permittivity": 4.01, "refractive_index_at_589_nm": 2.06, "refractive_index_at_589_nm_by_polarisation": {"across c": 2.06, "along c": 2.04}, "birefringence_at_long_wavelengths": 0.02, "birefringence_at_589_nm": 0.026, "abbe_number": 25, "onset_of_direct_absorption_at_1_per_μm_eV": 4.57, "onset_above_band_gap_eV": 0.04, "onset_of_direct_absorption_at_10_per_μm_eV": 4.79, "direct_absorption_at_589_nm_per_μm": 0, "efficiency_of_an_ideal_solar_cell_0.5_μm_thick_by_direct_absorption_percent": 0.0}, "ground_state": {"method": "r²SCAN", "program": "dft", "energy_above_hull_meV_per_atom": 0, "magnetic_order": "none"}, "notes_on_the_results": {"notes": ["Every transition is moved up by 0.93 eV, which makes the least direct gap 4.57 eV, as in HSE06. The band gap in HSE06 is 4.54 eV, and without phonons nothing is absorbed between the two.", "The transition across r²SCAN's least direct gap, at a point near k = (0, 0, 0.02), is weak: its Kane energy 2|p|²/m is 0.15 eV, as a mean over polarisations (0.22 across c and 0.00 along c). That is summed over the 2 transitions within about 0.03 eV of the lowest. The first transition at that point whose mean Kane energy is 1 eV or more lies 0.55 eV higher.", "Some polarisation reaches 1 per μm at 4.57 eV, and at 4.77 eV all of them do, a spread of 0.20 eV. By axis, it is first reached at 4.57 eV across c and 4.77 eV along c.", "Up to 12 eV, the mean ε₂, smoothed, has peaks of 4.8 at 5.2 eV, 4.2 at 7.3 eV and 4.1 at 8.3 eV.", "Spin–orbit coupling, which is left out, narrows the least direct gap by 0.13 eV, and may move the onsets by as much."]}, "run_times": {"this_property": ["HSE06 single point with band energies (23 atoms, 36 k-points, bands at 7 k-points): 69 s on 16 vCPUs (AMD EPYC).", "r²SCAN single point with independent-particle optics, 2 runs (23 atoms, 72 k-points): 48 s (1 k-point for the optics, 45 empty bands) and 12 min (74 empty bands) on 4 vCPUs (AMD EPYC).", "Together these used 70 vCPU-minutes."]}}